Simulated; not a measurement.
{"formula": "Y2CuGe", "space_group": "P2_1/m", "property": "Bader charges", "method": {"name": "r²SCAN, with Bader's analysis of the density", "program": "our DFT code", "known_error": "In our tests on over 100 crystals, our DFT code's and VASP's mean charges of an element differed by 0.01 e in the median, and by about 0.3 e at most, in perchlorates, where our DFT code's match a calculation with all the electrons."}, "notes": ["A Bader charge is not an oxidation state: in a salt it's usually smaller, and in an alloy it also counts how the atoms share the space.", "Our own script averages the atoms' charges, and gives any maximum of the density on a bond between two like atoms of a non-metal or metalloid to those atoms.", "Electrons between the atoms, as in an electride, count as an atom's unless the density has a maximum there.", "The remaining notes are on the crystal's structure and ground state.", "r²SCAN can give a metal moments that are too large, or that the real one lacks, and can choose the wrong order."], "values": {"mean_charges_e": {"Y": 1.54, "Cu": -1.25, "Ge": -1.84}, "mean_basin_volumes_Å3": {"Y": 17.6, "Cu": 23.9, "Ge": 30.4}}, "structure": {"cell": {"a": 5.883, "b": 4.154, "c": 7.767, "beta": 109.48}, "sites": [["Y", "2e", 0.2062, 0.25, 0.4152], ["Y", "2e", 0.2147, 0.25, 0.9387], ["Cu", "2e", 0.628, 0.25, 0.7797], ["Ge", "2e", 0.6506, 0.25, 0.2906]], "relaxed_in": "r²SCAN", "starting_structure": "a calculated one from the Alexandria database"}, "ground_state": {"method": "r²SCAN", "program": "our DFT code", "energy_above_hull_meV_per_atom": 39, "magnetic_order": "ferromagnetic", "kind_of_order_is_decided_in_this_method": false}, "run_times": {"this_property": ["Our DFT code, r²SCAN single point with Bader charges (8 atoms, 490 k-points, spin-polarised): 72 s on 16 vCPUs (Intel Xeon)."]}}